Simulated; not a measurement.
{"formula": "SmAlO3", "space_group": "Pnma", "property": "the electronic and static permittivities, Born charges and optical vibrations at Γ", "method": {"name": "a repeat of the dielectric response, starting from the crystal as relaxed in r²SCAN", "program": "VASP 6.6.1", "run_in": "r²SCAN", "the_first_calculation_was_run_in": "r²SCAN", "as_run": ["VASP calculated the response to a field from finite fields, and the vibrations at Γ from displacements in r²SCAN, for the crystal as our DFT code relaxed it."], "by_quantity": ["birefringence: r²SCAN, of the electrons alone, at long wavelengths; in size", "refractive index: r²SCAN, of the electrons alone, at long wavelengths"], "the_first_calculation_in_general": "Perturbation theory gives the electronic permittivity and, except in most magnets, the Born charges. Where it can't take the ground state's functional, another stands in. Harmonic vibrations give the ions' part. Against measurements, r²SCAN's electronic permittivity was typically 5% off (HSE06's 2%), at worst 31% high or 66% low, and the top frequency 3%. Across 120 crystals, r²SCAN's static permittivity was typically 4% off below 20, and 21% above. Our DFT code gives the electrons' response and force constants. A repeat uses VASP. Our own scripts take slopes where runs give only forces or Berry phases, impose symmetry and sum rules, find the modes, and apply Gonze and Lee's formulas.", "caveats": ["VASP's response to a field is on a fixed k-mesh, and unlike our DFT code's has no test of its own error.", "Our PAW files hold the 4f electrons of Sm in the core, as those of a trivalent ion, so its 4f moments and levels are left out unless a method treats that shell by name."]}, "notes": ["VASP calculated the response to a field from finite fields, and the vibrations at Γ from displacements in r²SCAN, for the crystal as our DFT code relaxed it.", "VASP's response to a field is on a fixed k-mesh, and unlike our DFT code's has no test of its own error. We set its finite fields up to 2.5 times as strong as those from which VASP warns of tunnelling.", "The f projector that our DFT code uses for Sm was set by agreement with VASP, so the two codes aren't wholly independent here."], "values": {"electronic_permittivity": 4.1, "static_permittivity": 19.2, "refractive_index": 2.024, "birefringence": 0.04, "lowest_optical_vibration_at_Γ_in_cm⁻¹": 84, "highest_vibration_at_Γ_without_the_longitudinal_shift_in_cm⁻¹": 761, "highest_vibration_at_Γ_with_the_longitudinal_shift_in_cm⁻¹": 761}, "structure": {"cell": {"a": 5.291, "b": 7.471, "c": 5.283}, "sites": [["Sm", "4c", 0.0291, 0.25, 0.4927], ["Al", "4a", 0, 0, 0], ["O", "4c", 0.4896, 0.25, 0.568], ["O", "8d", 0.223, 0.5364, 0.7237]], "relaxed_in": "r²SCAN", "starting_structure": "a measured one from the Crystallography Open Database"}, "notes_on_the_results": {"notes": ["Electronic permittivity ε∞, with the ions held: 4.10 along a, 4.02 along b and 4.18 along c, with a mean of 4.10. Well below the gap and above the vibrations, the mean gives a refractive index of 2.024, and the birefringence is 0.040.", "Born charges in e, as means over directions: Sm +4.12, Al +2.94, O1 −2.35 (principal values −2.55, −2.35 and −2.16), O2 −2.36.", "Static permittivity, with the ions free and the cell held: 21.0 along a, 18.1 along b and 18.6 along c, with a mean of 19.2. Of the 15.1 that the ions add to the mean, 3.79 comes from the vibration at 193 cm⁻¹ (kinetic energy 50% O, 35% Sm and 16% Al), 3.17 from that at 205 cm⁻¹ (51% O, 32% Sm and 17% Al) and 3.12 from that at 213 cm⁻¹ (50% O, 32% Sm and 18% Al). The lowest vibration that adds 0.1 or more is at 138 cm⁻¹ (90% Sm), and adds 0.36. The polar vibrations' mean frequency, weighted by what each adds and taken over inverse squares, is 229 cm⁻¹.", "Optical vibrations at Γ, without the longitudinal shift, run from 84 to 761 cm⁻¹, and number 57. The lowest one's kinetic energy is 88% Sm and 12% O, and the highest one's 100% O. With the field that a long polar wave brings, the polar vibrations reach 756 cm⁻¹ at most, so the highest frequency is still the 761 of one that isn't polar."]}, "run_times": {"this_calculation": ["VASP, r²SCAN finite-field permittivity and Born charges with their ground state (20 atoms, 48 k-points): 30 min on 16 vCPUs (AMD EPYC).", "VASP, r²SCAN forces in one displaced cell for Γ phonons, 17 runs (20 atoms, 54 k-points): 94 s to 2.5 min each on 16 vCPUs, summing to 35 min.", "Together these used 17 vCPU-hours."]}}